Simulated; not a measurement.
{"material": "amorphous Nb₇₉Ti₂₁ oxide", "family": "optical oxide films and glasses", "design": {"base": "Nb", "second": "Ti", "second_percent": 21, "third": null, "third_percent": 0, "fourth": null, "fourth_percent": 0}, "nominal_atomic_percent": {"Nb": 23.27, "O": 70.54, "Ti": 6.19}, "method": "One cell of this glass, which learned potentials quenched from the melt and DFT then relaxed. One cell's values scatter about the glass's. Springs kept the hot anions from pairing. So fast a quench leaves more disorder than a real glass has, and the composition may really crystallise or unmix. VASP then calculated the cells in r²SCAN+rVV10 at one k-point, without spin. A cell counts as relaxed if no force is over 0.15 eV/Å. A learned potential proposes how the ions follow a strain or a field, and directions in which it slides are pinned. That can leave one cell's modulus a fifth too high. The moduli are Voigt's averages, an upper bound. Neighbours are counted within 1.32 times the cation's usual distance to its three nearest anions, and their means are over the cations. The mean bond length averages each kind of bond's median. The formation energy is from the elements' crystals and molecules, whose runs had their own cutoff and k-meshes, with no correction. The electrons' responses are plain r²SCAN's. The spectrum is of independent electrons on a finer mesh, with the empty bands raised by HSE06's shift. Tauc's line is fitted where α is 30,000 to 200,000 per cm, and no gap is given where it ends well below the cells' lowest transitions. The index is at 633 nm, from ε∞ in a finite field, with that spectrum's dispersion.", "check_against_measurements": {"summary": "Against measurements on dense films and bulk glasses of oxides and oxynitrides, this method's mean error, and its root-mean-square error in a change, were: density 1% low and 5% (45 cases); Young's modulus 18% low and 21% (29 cases); index 1% high and 3% (34 cases); dielectric constant κ 3% low and 37% (76 cases); Tauc gap 13% low and 23% (31 cases, and 1 with no value). Over amorphous materials of all sorts, they were 1% high and 2% for 50 bond lengths, and 1% high and 13% for 53 coordination numbers. No formation energy or thermal conductivity was compared.", "properties": {"density": {"bar": "met", "least_change_taken_as_resolved": "12%"}, "Young's modulus": {"bar": "missed, with an error in a change of 21% (23% among films), against a bar of 11% and 64% for predicting no change", "least_change_taken_as_resolved": "26%"}, "refractive index": {"bar": "missed, with an error in a change of 4.1% among films, against a bar of 3.5% and 19% for predicting no change", "least_change_taken_as_resolved": "7%"}, "dielectric constant κ": {"bar": "missed, with an error in a change of 37% (45% among films), against a bar of 15% and 90% for predicting no change", "least_change_taken_as_resolved": "57%"}, "Tauc gap": {"bar": "missed, with an error in a change of 23%, against a bar of 9% and 39% for predicting no change", "least_change_taken_as_resolved": "26%"}, "mean bond length": {"bar": "missed, with an error in a change of 2.7% among films, against a bar of 2% and 22% for predicting no change", "least_change_taken_as_resolved": "4%"}, "mean coordination number": {"bar": "missed, with an error in a change of 13% (15% among films), against a bar of 10% and 69% for predicting no change", "least_change_taken_as_resolved": "17%"}}}, "atoms_in_the_cell": {"Nb": 24, "O": 72, "Ti": 6}, "density_g_per_cm3": 4.682, "youngs_modulus_gpa": 89.12, "mean_coordination": 5.833, "mean_bond_length_angstrom": 1.967, "formation_energy_ev_per_atom": -2.924, "bulk_modulus_gpa": 70.927, "shear_modulus_gpa": 34.527, "failures": [], "structure_from_the_learned_potential": {"cubic_cell_side_angstrom": 10.91, "positions_angstrom": {"Nb": [[3.157, 8.563, 2.136], [3.927, 8.07, 7.047], [10.626, 0.932, 4.128], [8.058, 3.898, 8.178], [8.542, 10.582, 0.282], [5.855, 7.077, 0.696], [0.568, 8.598, 10.717], [0.87, 5.651, 1.242], [7.407, 9.736, 6.488], [8.749, 4.903, 0.917], [0.433, 8.332, 3.736], [7.43, 2.113, 2.608], [7.19, 4.8, 4.951], [2.232, 10.716, 8.212], [10.828, 8.27, 7.202], [1.121, 2.495, 1.783], [9.912, 0.859, 7.994], [4.646, 3.238, 8.385], [4.485, 2.243, 0.645], [3.317, 10.755, 4.653], [4.078, 4.958, 2.891], [5.305, 0.2, 9.218], [7.813, 7.999, 3.176], [10.664, 3.678, 5.554]], "O": [[9.343, 10.715, 9.422], [3.249, 1.163, 9.08], [9.863, 4.19, 7.515], [6.573, 7.352, 9.924], [0.307, 10.161, 7.571], [8.876, 0.061, 6.68], [7.529, 9.056, 4.666], [2.699, 0.192, 6.507], [9.034, 8.485, 6.956], [1.673, 6.999, 0.135], [8.834, 1.33, 3.756], [4.63, 6.711, 8.313], [7.631, 6.475, 1.377], [10.53, 4.112, 1.448], [0.225, 7.6, 5.392], [5.192, 1.554, 7.511], [4.14, 10.063, 2.837], [0.378, 2.961, 3.86], [8.626, 1.268, 1.108], [5.94, 8.142, 2.43], [1.771, 0.66, 4.193], [4.483, 3.308, 2.278], [7.859, 6.399, 4.065], [2.167, 8.574, 7.499], [3.095, 4.344, 4.345], [6.579, 0.34, 5.657], [6.257, 8.195, 7.137], [4.392, 8.527, 0.636], [8.713, 2.173, 8.644], [8.112, 3.921, 2.42], [4.753, 3.742, 6.403], [4.58, 0.331, 0.41], [4.304, 9.268, 5.666], [2.83, 3.801, 7.902], [7.364, 3.208, 6.563], [2.78, 1.75, 1.665], [0.712, 4.515, 9.56], [6.09, 4.472, 8.645], [10.049, 9.468, 0.635], [7.691, 9.526, 1.683], [10.554, 1.819, 6.026], [6.297, 0.516, 2.668], [8.422, 5.85, 8.61], [6.689, 10.485, 8.163], [10.59, 10.003, 4.404], [9.113, 4.469, 4.929], [10.108, 6.155, 0.124], [0.848, 1.564, 8.39], [2.158, 4.37, 1.73], [1.363, 8.947, 1.744], [5.605, 5.32, 3.863], [1.6, 9.863, 9.98], [3.327, 6.811, 2.636], [0.348, 6.412, 7.562], [0.621, 6.521, 2.818], [5.574, 2.088, 9.763], [3.519, 3.381, 10.252], [9.622, 8.181, 2.84], [1.237, 4.617, 5.999], [6.322, 2.498, 1.098], [6.652, 10.43, 10.639], [4.38, 1.364, 4.705], [8.233, 4.029, 10.371], [0.904, 2.294, 10.879], [4.934, 5.573, 0.918], [0.099, 0.981, 2.259], [3.433, 6.524, 6.048], [2.252, 8.911, 4.028], [10.529, 7.913, 9.21], [6.86, 5.725, 6.465], [4.095, 9.769, 8.531], [6.604, 2.911, 4.233]], "Ti": [[10.332, 5.757, 8.899], [6.413, 6.654, 8.178], [3.112, 4.73, 6.113], [1.692, 3.014, 9.366], [5.802, 1.938, 5.725], [5.774, 10.109, 1.607]]}}, "structure_relaxed_by_dft": {"cubic_cell_side_angstrom": 10.918, "positions_angstrom": {"Nb": [[3.132, 8.545, 2.097], [3.911, 8.072, 7.052], [10.602, 0.952, 4.147], [8.066, 3.879, 8.185], [8.533, 10.586, 0.272], [5.867, 7.072, 0.68], [0.565, 8.625, 10.741], [0.929, 5.671, 1.252], [7.407, 9.734, 6.506], [8.792, 4.94, 0.94], [0.413, 8.365, 3.716], [7.425, 2.121, 2.579], [7.182, 4.79, 4.958], [2.211, 10.74, 8.207], [10.837, 8.265, 7.199], [1.127, 2.504, 1.841], [9.924, 0.871, 7.979], [4.656, 3.216, 8.38], [4.493, 2.251, 0.65], [3.311, 10.727, 4.63], [4.076, 4.948, 2.9], [5.299, 0.191, 9.226], [7.804, 8.001, 3.175], [10.652, 3.703, 5.612]], "O": [[9.34, 10.763, 9.432], [3.238, 1.192, 9.076], [9.895, 4.133, 7.506], [6.594, 7.324, 9.912], [0.29, 10.182, 7.594], [8.882, 0.063, 6.677], [7.543, 9.036, 4.683], [2.689, 0.178, 6.504], [9.031, 8.498, 6.982], [1.732, 7.069, 0.187], [8.818, 1.319, 3.754], [4.612, 6.71, 8.316], [7.658, 6.495, 1.366], [10.585, 4.135, 1.456], [0.245, 7.639, 5.395], [5.179, 1.534, 7.5], [4.131, 10.039, 2.808], [0.373, 2.953, 3.878], [8.631, 1.259, 1.117], [5.939, 8.131, 2.415], [1.756, 0.625, 4.2], [4.522, 3.3, 2.298], [7.819, 6.374, 4.032], [2.142, 8.58, 7.499], [3.079, 4.331, 4.348], [6.583, 0.32, 5.668], [6.219, 8.205, 7.141], [4.403, 8.524, 0.618], [8.693, 2.173, 8.665], [8.142, 3.911, 2.407], [4.758, 3.72, 6.388], [4.579, 0.34, 0.39], [4.294, 9.279, 5.667], [2.851, 3.814, 7.917], [7.369, 3.208, 6.56], [2.797, 1.767, 1.7], [0.738, 4.554, 9.57], [6.088, 4.458, 8.656], [10.012, 9.447, 0.628], [7.689, 9.545, 1.709], [10.556, 1.814, 6.034], [6.25, 0.549, 2.643], [8.462, 5.832, 8.576], [6.7, 10.485, 8.181], [10.574, 10.009, 4.38], [9.121, 4.487, 4.931], [10.162, 6.194, 0.143], [0.84, 1.585, 8.402], [2.203, 4.384, 1.741], [1.313, 8.995, 1.766], [5.577, 5.316, 3.912], [1.597, 9.888, 9.996], [3.332, 6.809, 2.632], [0.305, 6.4, 7.546], [0.642, 6.523, 2.823], [5.589, 2.075, 9.757], [3.55, 3.393, 10.266], [9.625, 8.141, 2.827], [1.24, 4.625, 6.008], [6.346, 2.536, 1.051], [6.639, 10.388, 10.648], [4.385, 1.334, 4.684], [8.289, 4.084, 10.389], [0.953, 2.338, 10.912], [4.944, 5.568, 0.926], [0.105, 0.983, 2.265], [3.436, 6.526, 6.048], [2.264, 8.897, 4.003], [10.578, 7.906, 9.219], [6.858, 5.728, 6.478], [4.075, 9.786, 8.534], [6.615, 2.903, 4.224]], "Ti": [[10.347, 5.786, 8.945], [6.394, 6.644, 8.163], [3.116, 4.726, 6.116], [1.703, 3.021, 9.391], [5.787, 1.922, 5.711], [5.769, 10.109, 1.607]]}}, "run_times": ["melt and quench on the learned potential PET-MAD-S 1.6 (with VASP's single points, to correct its pressure), 6 runs (98 to 102 atoms): 8,250 to 10,316 s each on 4 vCPUs (AMD EPYC, Intel Xeon).", "r²SCAN+rVV10 relaxation in VASP, 6 runs (98 to 102 atoms): 716 to 2,489 s each on 16 vCPUs (AMD EPYC, Intel Xeon).", "r²SCAN response to a field in VASP, 4 runs (98 to 102 atoms): 3,733 to 5,244 s each on 16 vCPUs (AMD EPYC).", "r²SCAN response to a field in VASP (again, by damped steps, as the Born charges had missed their sum rule), 2 runs (102 atoms): 3,082 to 5,556 s each on 16 vCPUs (AMD EPYC, Intel Xeon).", "r²SCAN+rVV10 force constants in VASP, 4 runs (98 to 102 atoms): 794 to 1,407 s each on 16 vCPUs (AMD EPYC).", "r²SCAN+rVV10 elastic constants in VASP, 6 runs (98 to 102 atoms): 1,064 to 1,826 s each on 16 vCPUs (AMD EPYC, Intel Xeon).", "HSE06 levels in VASP, 4 runs (98 to 102 atoms): 271 to 445 s each on 16 vCPUs (AMD EPYC, Intel Xeon).", "r²SCAN optical spectrum in VASP, 4 runs (98 to 102 atoms): 836 to 1,315 s each on 16 vCPUs (AMD EPYC)."]}